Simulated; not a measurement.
{"formula": "BaInSn4", "space_group": "Immm", "property": "Mössbauer parameters", "of": {"nucleus": "119Sn"}, "method": {"name": "r²SCAN", "program": "dft", "known_error": "In our tests its isomer shifts missed 27 measured ones by 0.12 mm/s on average, and its splittings were typically a quarter off, and too large for tin(II)."}, "notes": ["The parameters are for atoms at rest. Velocities are for the γ ray of 23.87 keV. The splitting has the sign of eQVzz, for the excited level's tabulated quadrupole moment Q of −132 mb (Stone, IAEA, INDC(NDS)-0833, 2021).", "The isomer shift is against CaSnO₃ or SnO₂, from the density at the nucleus by a straight line that is fitted to the measured shifts of 27 sites. How well it ranks similar crystals hasn't been tested.", "Spin–orbit coupling is left out, which can move the gradients at and beside In and Sn. In our tests it moved some heavy elements' by next to nothing, and Bi's in Bi₂Se₃ by over half.", "Where the asymmetry is near 1, the signs and Vzz's axis say little.", "The remaining notes are on the crystal's structure and ground state.", "r²SCAN puts grey tin, the reference for Sn, about 0.1 eV per atom too far below white tin, the metal (against the real difference in Mehl et al., arXiv:2010.07168). So a metal's formation energy can be about 0.1 eV too high for each Sn atom, as our fit to measured intermetallics also finds, with a wide scatter. That changes its energy above the hull only where elemental Sn is a competing phase."], "values": {"sites": {"Sn": {"isomer_shift_mm_per_s": 2.34, "quadrupole_splitting_mm_per_s": -0.86, "Vzz_1e21_V_per_m2": 9.36, "asymmetry": 0.83, "Vzz_axis": "at 65° to its shortest bond (to Sn)"}}}, "structure": {"cell": {"a": 4.552, "b": 7.422, "c": 11.025}, "sites": [["Ba", "2a", 0, 0, 0], ["In", "2d", 0.5, 0, 0.5], ["Sn", "8l", 0, 0.1983, 0.3298]], "relaxed_in": "r²SCAN", "starting_structure": "a calculated one from the Alexandria database"}, "ground_state": {"method": "r²SCAN", "program": "dft", "energy_above_hull_meV_per_atom": 45, "magnetic_order": "none"}, "notes_on_the_results": {"notes": ["By Löwdin's projections, Sn's valence shell holds 1.46 s and 2.57 p electrons, of which the p orbital along the axis of Vzz holds 0.78 electrons, and the two across it 0.89 each on average. These counts move charge from anions to cations, so they compare only between sites with like neighbours, and to about 0.03 electron. In our tests an imbalance of under 0.2 electron followed the gradient poorly. In a few test crystals an s electron was worth about +3.6 mm/s of shift, and a p electron −0.4."]}, "run_times": {"this_property": ["r²SCAN single point with electric field gradients, 2 runs (6 atoms): 10 s (1,080 k-points) and 18 s (2,304 k-points) on 16 vCPUs (AMD EPYC).", "r²SCAN single point (6 atoms, 540 k-points): 22 s on 4 vCPUs (AMD EPYC).", "Together these used 8.9 vCPU-minutes."]}}